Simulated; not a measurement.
{"formula": "Sr3AsN", "space_group": "P2_1/m", "property": "relaxed structure and formation energy", "method": {"name": "r²SCAN+rVV10", "program": "dft"}, "notes": ["A learned potential took the relaxation's first steps, and DFT finished it. No distortion of lower symmetry was looked for, except any that an order of spins or orbitals brings, so the crystal may be unstable against one.", "The hull is built from a list of measured and predicted phases of these elements, in the same method. Most of those were relaxed by a learned potential and then loosely by DFT, which in a few left the potential's cell as it was.", "A label such as Sr1 counts that element's sites, in the structure's order.", "The formation energy is relative to fcc Sr (ferromagnetic in r²SCAN+rVV10, unlike the real metal; the moments lower that metal by about 8 meV per Sr atom), grey As and N₂ molecules."], "caution": "Some of these results are doubtful; see the notes after them.", "values": {"formation_energy_eV_per_atom": -1.009, "energy_above_hull_meV_per_atom": 130, "cohesive_energy_eV_per_atom": 3.75, "band_gap_eV": 0.61, "gap_is_direct": false, "least_direct_gap_eV": 0.66, "density_g_per_cm3": 3.75, "volume_Å3_per_atom": 31.15, "magnetic_order": "none", "dimensions_of_bonding": 3, "is_polar": false, "nearest_neighbours_Å": {"Sr–N": 2.39, "Sr–As": 3.16}, "neighbours": {"Sr1": "3 N (1 at 2.47 and 2 at 2.65 Å) and 1 As at 3.32 Å [SrN₃As, with angles of 92, 93, 97 and 166°]", "Sr2": "1 N at 2.39 Å and 3 As (2 at 3.16 and 1 at 3.25 Å) [SrNAs₃, with angles of 96, 102, 113 and 119°]", "Sr3": "1 N at 2.41 Å and 3 As (1 at 3.16 and 2 at 3.27 Å) [SrNAs₃, with angles of 98, 100, 107 and 150°]", "As": "7 Sr at 3.16 to 3.32 Å", "N": "5 Sr at 2.39 to 2.65 Å"}, "shortest_distances_of_other_pairs_Å": {"Sr–Sr": 3.41}, "lowest_mixture_of_other_formulas": [{"formula": "Sr3As2", "space_group": "Pnma", "share_of_atoms": 0.5, "formation_energy_eV_per_atom": -1.357, "structure_is_by_analogy": true}, {"formula": "Sr2N", "space_group": "R-3m", "share_of_atoms": 0.3, "formation_energy_eV_per_atom": -0.724, "structure_is_from": "the Materials Project"}, {"formula": "SrN", "space_group": "C2/m", "share_of_atoms": 0.2, "formation_energy_eV_per_atom": -0.737, "structure_is_from": "the Materials Project"}], "energy_above_that_mixture_meV_per_atom": 34}, "structure": {"cell": {"a": 7.312, "b": 5.266, "c": 8.375, "beta": 104.94}, "sites": [["Sr", "2e", 0.0112, 0.25, 0.1317], ["Sr", "2e", 0.3345, 0.25, 0.8483], ["Sr", "2e", 0.7074, 0.25, 0.6254], ["As", "2e", 0.4816, 0.25, 0.2486], ["N", "2e", 0.0044, 0.25, 0.8349]], "relaxed_in": "r²SCAN+rVV10", "before_relaxation": {"source": "a calculated one from the Alexandria database", "space_group": "P2_1/m", "cell": {"a": 7.458, "b": 5.279, "c": 8.549, "beta": 106.21}, "sites": [["Sr", "2e", 0.016, 0.25, 0.1298], ["Sr", "2e", 0.3294, 0.25, 0.8478], ["Sr", "2e", 0.7021, 0.25, 0.6282], ["As", "2e", 0.4847, 0.25, 0.2483], ["N", "2e", 0.002, 0.25, 0.8356]]}}, "notes_on_the_results": {"notes": ["With a gap as narrow as this crystal's, r²SCAN+rVV10 can put the wrong valley lowest, as it does in Ge.", "Through its 1 As and 3 N, Sr1 shares edges with 5 Sr, and corners with 8 Sr (Sr–N/As–Sr 94 to 166°). Through its 3 As and 1 N, Sr2 shares edges with 4 Sr, and corners with 14 Sr (Sr–N/As–Sr 94 to 176°). Through its 3 As and 1 N, Sr3 shares edges with 5 Sr, and corners with 12 Sr (Sr–N/As–Sr 96 to 176°).", "The crystal lies 130 meV per atom above another structure of this formula, one built by analogy with a form of Ca₃AsN, in space group Pnma. That structure has a formation energy of −1.138 eV per atom and 26.0 Å³ per atom, and is listed with 20 atoms in its primitive cell. On its own mesh of k-points, that structure's gap is 1.1 eV in r²SCAN+rVV10.", "No moments survive from a start with parallel spins.", "The band gap is indirect, from the zone-boundary point k = (0.5, 0, 0) to Γ. The least direct gap lies at Γ. Here k is in the reciprocal axes of the conventional cell.", "At its size, the gap in r²SCAN+rVV10 is typically 20 to 40% too narrow, by our tests, and can be under half the real one."], "on_the_method": {"known_error": "On compounds with a large volume per atom in our tests, it missed measured formation enthalpies by 0.06 eV per atom and volumes by 1.7% on average. Its competing phases and elements may have used any of our builds. Put on one zero, their energies agreed within 0.13 meV per atom in nine of ten, but about one magnetic run in fifty ended in another state."}}, "run_times": {"relaxation_and_ground_state": ["The learned potential PET-MAD, first guess at the structure, which DFT may not use (10 atoms): 15 s on 4 vCPUs (AMD EPYC).", "r²SCAN+rVV10 single point, 2 runs (10 atoms): 20 s (36 k-points, spin-polarised) and 35 s (120 k-points) on 4 vCPUs (Intel Xeon).", "r²SCAN+rVV10 relaxation (10 atoms, 60 k-points, 5 steps): 9 s on 16 vCPUs (Intel Xeon).", "r²SCAN+rVV10 single point with band energies (10 atoms, 80 k-points, bands at 134 k-points): 18 s on 16 vCPUs (Intel Xeon).", "r²SCAN+rVV10 single point with band energies (10 atoms, 80 k-points, bands at 10 k-points): 21 s on 4 vCPUs (Intel Xeon).", "Together these used 13 vCPU-minutes."]}}